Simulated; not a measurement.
{"formula": "CsV3O(PO4)(P2O7)2", "space_group": "Cm", "property": "magnetic ground state among collinear orders", "method": {"name": "r²SCAN+U (U = 1 eV on V)", "program": "dft", "known_error": "On oxides and halides with a U in our tests, it told rightly whether a magnet has a net moment or is an antiferromagnet in 158 of 184, missed measured ordered moments by 0.3 μB on average, and gave an order to 10 of 11 that really have none. Its competing phases and elements may have used any of our builds. Put on one zero, their energies agreed within 0.13 meV per atom in nine of ten, but about one magnetic run in fifty ended in another state."}, "notes": ["The moments are spins alone, and a site's is that within a sphere whose radius is about 0.4 of its atom's shortest bond.", "A label such as V1 counts that element's sites, in the structure's order.", "A U can give moments to a compound with one d electron that really has none, as it does the metal SrVO₃, and VO₂, whose ions really pair."], "caution": "Some of these results are doubtful; see the notes after them.", "structure": {"cell": {"a": 9.317, "b": 14.003, "c": 6.266, "beta": 105.43}, "sites": [["Cs", "2a", -0.0017, 0, 0.0029], ["V", "2a", 0.3333, 0, 0.6806], ["V", "4b", 0.2282, 0.376, 0.346], ["P", "2a", 0.4269, 0, 0.2213], ["P", "4b", 0.0953, 0.1845, 0.524], ["P", "4b", 0.1336, 0.3544, 0.7978], ["O", "2a", 0.3216, 0, 0.3743], ["O", "2a", 0.3257, 0, 0.9823], ["O", "2a", 0.7722, 0, 0.3402], ["O", "4b", 0.0211, 0.4096, 0.2629], ["O", "4b", 0.095, 0.2449, 0.7407], ["O", "4b", 0.1721, 0.2434, 0.3825], ["O", "4b", 0.1758, 0.0939, 0.6164], ["O", "4b", 0.2209, 0.3568, 0.0379], ["O", "4b", 0.2366, 0.3883, 0.6611], ["O", "4b", 0.436, 0.337, 0.4035], ["O", "4b", 0.4842, 0.0961, 0.7484]], "relaxed_in": "r²SCAN+U (U = 1 eV on V)", "starting_structure": "a guess, made by putting other elements into another crystal's structure, and relaxing or resizing it with learned potentials"}, "values": {"magnetic_order": "ferromagnetic", "kind_of_order_is_decided_in_this_method": true, "net_moment_μB_per_formula_unit": 3.0, "magnetisation_T": 0.089, "site_moments_μB": {"V1": 0.86, "V2": 0.79, "O3": -0.11}, "list_of_orders": [{"order": "parallel spins", "energy_meV_per_magnetic_atom": 0}, {"order": "spins opposed in none of the V2–V2 pairs at 3.47 Å, none of the V1–V2 pairs at 5.01 Å, none at 5.08 Å and all at 5.65 Å", "energy_meV_per_magnetic_atom": 1.1}, {"order": "spins opposed in none of the V2–V2 pairs at 3.47 Å, all of the V1–V2 pairs at 5.01 Å, none at 5.08 Å and none at 5.65 Å", "energy_meV_per_magnetic_atom": 2.4}, {"order": "spins opposed in all of the V2–V2 pairs at 3.47 Å, half of the V1–V2 pairs at 5.01 Å, half at 5.08 Å and none at 5.65 Å", "energy_meV_per_magnetic_atom": 7.4}]}, "ground_state": {"method": "r²SCAN+U", "program": "dft", "energy_above_hull_meV_per_atom": 0}, "notes_on_the_results": {"notes": ["By their coarse meshes of k-points, the list's energies can be several meV off.", "The pairs that O bridges at over 140° are V–O–V at 3.47 Å (153°).", "This is the lowest state found from 13 collinear starts. The list's distances and energies, per V, are from rougher runs with fewer k-points, on the structure relaxed from parallel spins. With the full k-points, and relaxed only where that promised a gain, the best other state lies 1.1 meV per V higher. The list leaves out further states, from +2.6 up.", "The electrons with a U may settle in several states, and this is the lowest that a search found in this cell."]}}